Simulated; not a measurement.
{"formula": "Mg8Pd", "space_group": "I4/mmm", "property": "orbital make-up of the electronic states", "method": {"name": "r²SCAN, with Löwdin's projections of the states", "program": "our DFT code", "known_error": "In our tests on 61 crystals, our DFT code and VASP agreed within 0.05 eV on a centre and 1 point on a share nine times in ten, but another choice of orbitals often changes a share by 10 to 60% of itself, and typically moves a centre by 0.1 eV, or by 0.3 for an early metal's d and 0.7 for a metal's p."}, "notes": ["Our DFT code projects the states on free atoms' orbitals, made orthogonal by Löwdin's method, and our own script averages over energy, so counts and shares are approximate.", "A shell's centre is the mean energy of the middle 80% of its filled states, over all its element's atoms, and its marks are the means around their 10% and 90% points. Its count includes its share of the bonds, so a formally empty shell has one too.", "Energies are from the Fermi level, and states are counted down to −12 eV. A shell may have gaps between its marks, so its centre is a mean and needn't be a level. Weight in a distant band can pull a mark far out, and the centre too.", "Densities of states are of both spins, and are converged to about 5%, except beside narrow peaks and in dips. Those at the Fermi level are averaged over about 0.1 eV, so beside a steep edge they take in its tail."], "caution": "Some of these results are doubtful; see the notes after them.", "values": {"filled_shells": {"Pd 4d": {"electrons_per_atom": 9.7, "centre_eV": -3.27, "lower_mark_eV": -4.1, "upper_mark_eV": -2.3}}, "states_at_the_fermi_level_per_eV_per_atom": 0.3, "mean_states_per_eV_per_atom_in_ranges_from_the_fermi_level": {"−1.5 to 0 eV": 0.34, "−0.3 to 0 eV": 0.27, "0 to 0.3 eV": 0.36, "0 to 1.5 eV": 0.39}, "shares_at_the_fermi_level_percent": {"Pd 4d": 4, "the rest": 96}, "states_at_the_fermi_level_per_eV_per_atom_of_its_element": {"Pd 4d": 0.1}}, "structure": {"cell": {"a": 10.309, "c": 3.485}, "sites": [["Mg", "8h", 0.3483, 0.3483, 0], ["Mg", "8i", 0.3328, 0, 0], ["Pd", "2a", 0, 0, 0]], "relaxed_in": "r²SCAN", "starting_structure": "a calculated one from the Alexandria database"}, "ground_state": {"method": "r²SCAN", "program": "our DFT code", "energy_above_hull_meV_per_atom": 47, "magnetic_order": "none"}, "notes_on_the_results": {"notes": ["Within 1.5 eV of the Fermi level the density of states, per eV and atom and averaged over about 0.1 eV, is highest (0.48) at −1.45 eV. Within 1.5 eV of the Fermi level it is lowest (0.26) at −0.25 eV.", "The rest of the states lies in shells that aren't named, such as most elements' outer s, or in no orbital, as between the atoms. At the Fermi level it is so large that the named shells are a poor description. Most metals' empty p shells aren't projected on, so their neighbours' counts and shares take in part of that weight.", "The remaining notes are on the crystal's structure and ground state.", "The crystal's relaxation moved far from the starting structure."]}, "run_times": {"this_property": ["Our DFT code, r²SCAN single point with density of states (9 atoms, 11×11×11 k-mesh, 20×20×20 k-mesh for the density of states): 36 s on 16 vCPUs (AMD EPYC)."]}}